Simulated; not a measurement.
{"formula": "TiVN2", "space_group": "P4/mmm", "property": "Raman spectrum", "method": {"name": "harmonic modes at Γ, from force constants by displacements in r²SCAN", "program": "The DFT code, with our own scripts for the modes and their symmetries", "known_error": "In our tests on 8 metals, half of 23 measured Raman lines were met within 2.1%, but three were 13 to 15% off."}, "notes": ["The magnetic order has less symmetry than the atoms, and the modes are averaged over its domains, so any splitting that it causes is left out.", "Scattering by magnons is left out.", "The k-points can move a metal's low modes far: in our tests a denser mesh raised one by half in one metal, and made a large imaginary one real in another.", "Wavevectors q are in the reciprocal axes of the conventional cell.", "The remaining notes are on the crystal's structure and ground state.", "r²SCAN can give a metal moments that are too large, or that the real one lacks, and can choose the wrong order."], "caution": "Some of these results are doubtful; see the notes after them.", "structure": {"cell": {"a": 2.975, "c": 4.195}, "sites": [["Ti", "1a", 0, 0, 0], ["V", "1d", 0.5, 0.5, 0.5], ["N", "1b", 0, 0, 0.5], ["N", "1c", 0.5, 0.5, 0]], "relaxed_in": "r²SCAN", "starting_structure": "an ordered model of a disordered alloy, made by putting other elements into a structure from the Materials Project or the Crystallography Open Database and relaxing it with the learned potential PET-OMat"}, "values": {"lines_allowed_by_symmetry": 0, "strongest_line_cm-1": null, "strongest_line_percent_of_area": null, "strongest_line_efficiency_1e-9_per_cm_per_sr": 0, "total_efficiency_1e-9_per_cm_per_sr": 0, "lines": [], "optical_modes_by_where_symmetry_allows_them": {"infrared": "3A2u + 3Eu"}}, "ground_state": {"method": "r²SCAN", "program": "dft", "energy_above_hull_meV_per_atom": 25, "magnetic_order": "antiferromagnetic"}, "notes_on_the_results": {"notes": ["There is no first-order Raman line. Weaker scattering by pairs of phonons isn't calculated.", "Its harmonic spectrum, by frozen waves, leaves it unsettled whether any mode is imaginary. The lowest came out at 20i cm⁻¹ at q = (1/4, 1/8, 3/8).", "The remaining notes are on the crystal's structure and ground state.", "In its magnetic order, a distortion strains the crystal by up to 0.3%, which is averaged out in the structure that is given."]}, "run_times": {"this_property": ["r²SCAN finite-difference Γ-point phonons with their ground state (8 atoms, 1,152 k-points, spin-polarised): 5.9 min on 16 vCPUs (AMD EPYC)."]}}